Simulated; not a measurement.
{"series": "On bare rutile TiO₂(110), one Ti atom takes one CF₃COO after another", "what_changes": "their number", "about": "These values are gathered from the members' own records, and the series may have further members that aren't given here. A pair of members is compared in the methods that have both. The methods disagree on it if two put it in opposite orders, each by more than any stated margin, and it's otherwise too close to tell if one is within that margin. Signs are counted likewise. A percentage is null where the mean size is within the margin. Agreement between methods doesn't show that they're right.", "quantities": [{"quantity": "the energy to take up the last ligand from its acid, in eV", "methods_and_checks": ["A model of a step in thermal atomic layer etching. Materials and reagents are varied systematically, so this pair needn't be a known or workable etch. Each value is the energy of its equation's right side less the left, so a large positive one is a very unfavourable step. What isn't in square brackets is a gas. Each gas is the one written molecule, though some would condense or form dimers, as those of Al and Ga do strongly. Plane-wave PAW DFT, with no zero-point terms. Learned potentials proposed the structures, r²SCAN+rVV10 converged them, and any other method is a single point on those. RPBE has no dispersion term, so can put a state that dispersion binds, as it does a large adsorbed molecule, far too high. This sort missed our check against whether acetylacetone etches oxide powders continuously, a little or not at all, which tests only an order. Over 9 cases, the energy of an atom's whole removal from one flat face in r²SCAN+rVV10 put 7 of 20 like pairs (35%) in the measured order, where the mark was 75% and chance gives 50%. So these energies alone don't tell which oxides an acid etches. No other acid was tested. Split afterwards, 4 of 6 pairs of one valence were right, but only 3 of the other 14. The likely reason is that these energies lack the entropy of the gas that is used up, and so favour a metal that takes more ligands. With two or more ligands on the atom, one search alone can miss a far lower form. "], "members": [{"member": "1", "note": "[surface] + CF₃COOH → [Ti with 1 CF₃COO, 1 H]. Its own record lists a doubt.", "r²SCAN+rVV10": -2.3, "HSE06-D3(BJ)": -2.25, "rev-vdW-DF2": -1.95, "RPBE": -0.8, "ωB97M-V": -2.35}, {"member": "2", "note": "[Ti with 1 CF₃COO, 1 H] + CF₃COOH → [Ti with 2 CF₃COO, 2 H]. By a learned potential, the surface with 2 CF₃COO on its Ti atom and 2 H on its O atoms is metastable by about 1.1 eV. Its own record lists a doubt.", "r²SCAN+rVV10": -1.07, "HSE06-D3(BJ)": -0.82, "rev-vdW-DF2": -0.8, "RPBE": 0.44, "ωB97M-V": -1.01}, {"member": "3", "note": "[Ti with 2 CF₃COO, 2 H] + CF₃COOH → [Ti with 3 CF₃COO, 3 H]. With 3 CF₃COO, the Ti atom has moved 2.2 Å from its site, and is already partly removed. By a learned potential, the surface with 3 CF₃COO on its Ti atom and 3 H on its O atoms is metastable by about 1.3 eV. Its own record lists a doubt.", "r²SCAN+rVV10": -0.76, "HSE06-D3(BJ)": -0.71, "rev-vdW-DF2": -0.62, "RPBE": -0.08, "ωB97M-V": -0.72}, {"member": "4", "note": "[Ti with 3 CF₃COO, 3 H] + CF₃COOH → [Ti with 4 CF₃COO, 4 H]. With 3 CF₃COO, the Ti atom has moved 2.2 Å from its site, and is already partly removed. With 4 CF₃COO, the Ti atom has moved 4.5 Å from its site, and is already partly removed. By a learned potential, the surface with 3 CF₃COO on its Ti atom and 3 H on its O atoms is metastable by about 1.3 eV. Its own record lists a doubt.", "r²SCAN+rVV10": -1.2, "HSE06-D3(BJ)": -0.9, "rev-vdW-DF2": -0.89, "RPBE": 0.52, "ωB97M-V": -1.13}], "agreement": {"margin": 0.03, "all methods but RPBE": {"on_each_member's_sign": {"agree": 4, "disagree": 0}, "on_each_pair's_order": {"agree": 6, "disagree": 0}}, "all methods": {"on_each_member's_sign": {"agree": 2, "disagree": 2}, "on_each_pair's_order": {"agree": 3, "disagree": 3}}, "HSE06-D3(BJ) against r²SCAN+rVV10": {"on_each_member's_sign": {"agree": 4, "disagree": 0}, "on_each_pair's_order": {"agree": 6, "disagree": 0}, "mean_difference": 0.162, "mean_absolute_difference_as_percent_of_the_mean_size": 12.2, "mean_absolute_difference_in_changes_between_members_as_percent_of_their_mean_size": 20.0}, "rev-vdW-DF2 against r²SCAN+rVV10": {"on_each_member's_sign": {"agree": 4, "disagree": 0}, "on_each_pair's_order": {"agree": 6, "disagree": 0}, "mean_difference": 0.267, "mean_absolute_difference_as_percent_of_the_mean_size": 20.1, "mean_absolute_difference_in_changes_between_members_as_percent_of_their_mean_size": 14.1}, "ωB97M-V against r²SCAN+rVV10": {"on_each_member's_sign": {"agree": 4, "disagree": 0}, "on_each_pair's_order": {"agree": 6, "disagree": 0}, "mean_difference": 0.03, "mean_absolute_difference_as_percent_of_the_mean_size": 4.1, "mean_absolute_difference_in_changes_between_members_as_percent_of_their_mean_size": 8.0}, "RPBE against r²SCAN+rVV10": {"on_each_member's_sign": {"agree": 2, "disagree": 2}, "on_each_pair's_order": {"agree": 3, "disagree": 3}, "mean_difference": 1.35, "mean_absolute_difference_as_percent_of_the_mean_size": 101.5, "mean_absolute_difference_in_changes_between_members_as_percent_of_their_mean_size": 65.9}}}]}